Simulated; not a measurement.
{"formula": "Be2Sn2As3P", "space_group": "C2", "property": "point defect", "of": {"defect": "Sb on Sn's site"}, "method": {"name": "r²SCAN supercell at one k-point, searched from several starting structures in PBEsol, corrected for its size, and set against HSE06's band edges", "program": "VASP 6.6.1, with our DFT code for the band edges and the permittivity, and pydefect 0.10.1 for the correction"}, "notes": ["Charges from +1 to −1 were calculated, in a supercell of 48 atoms whose images lie 10.4 Å apart. There, at one mean-value k-point, away from Γ, VASP relaxed eleven defect structures with PBEsol, and then, with r²SCAN, the best at each charge that the defect held. A relaxation stops, often at its first step in the second functional, once it is predicted to gain under 4 meV more in the first or 8 meV in the second, and that gain is counted. One that runs out of steps may have up to 50 meV left. The size correction (after Kumagai and Oba) uses a static permittivity of 12.8 to 13.1 by axis."], "caution": "Some of these results are doubtful; see the notes after them.", "values": {"host_band_gap_eV": 1.36, "stable_charges": [1, 0], "transition_levels": [{"charges": "+1/0", "above_valence_band_eV": 0.96, "below_conduction_band_eV": 0.41}], "formation_energy_with_fermi_level_at_valence_band_top_eV": {"+1": 0.48, "0": 1.44, "-1": 3.04}, "formation_energy_with_fermi_level_in_mid_gap_eV": 1.16, "growth_for_these_energies": {"favours_the_defect": "most", "chemical_potentials_from_elements_at_0_K_eV": {"Sb": -0.04, "Sn": 0.0}, "in_equilibrium_with": ["elemental Sn", "solid SnSb (structure by analogy)"]}, "unpaired_electrons": {"+1": 0, "0": 1}, "capture_of_a_carrier": {"charge_before": 0, "captures": "hole", "zero_phonon_line_eV": 0.96, "relaxation_energy_eV": 0.18, "mean_phonon_energy_meV": 28, "huang_rhys_factor": 6.4, "classical_barrier_to_nonradiative_capture_eV": 0.84, "emission_peak_if_radiative_eV": 0.78, "emission_width_at_300_K_eV": 0.24}}, "structure": {"cell": {"a": 12.473, "b": 5.562, "c": 5.561, "beta": 116.28}, "sites": [["Be", "4c", 0.1214, 0, 0.3804], ["Sn", "4c", 0.1241, 0.4876, 0.87], ["As", "2a", 0, 0.7955, 0], ["As", "4c", 0.2499, 0.7439, 0.6952], ["P", "2b", 0, 0.1954, 0.5]], "relaxed_in": "r²SCAN", "starting_structure": "a calculated one from the Open Quantum Materials Database"}, "ground_state": {"method": "r²SCAN", "program": "our DFT code", "energy_above_hull_meV_per_atom": 3, "magnetic_order": "none"}, "notes_on_the_results": {"notes": ["Aligned by the mean electrostatic potential, HSE06's valence-band top lies 0.21 eV below r²SCAN's, and its conduction-band bottom 0.16 eV above r²SCAN's, whose gap is 0.99 eV with the supercell's settings. These values leave out spin–orbit coupling, which narrows the ground state's gap by 0.09 eV. Unless it is said below, a deep level stays put while those edges move, so its depth changes by that edge's shift.", "No negative state was found to be stable in the gap (though the crossing (0/−1) lies only 0.24 eV inside the conduction band).", "At a charge of +1, it has 1 P at 2.55 Å and 3 As at 2.62 Å, where Sn had 1 P at 2.54 Å and 3 As at 2.61 Å. At a charge of 0, with one unpaired electron and 75% of the atoms' spin on three As, one P and one Sb, it has 1 P at 2.63 Å and 3 As at 2.71 Å, where Sn had 1 P at 2.54 Å and 3 As at 2.61 Å.", "These energies put the crystal 3 meV per atom above its competing phases of other formulas, which is within the functional's error, so it is taken as level with them, which narrows the chemical potentials' range or fixes them.", "At a charge of 0 the defect can capture a hole from the valence-band top, which frees 0.96 eV. The atoms then move, by 1.9 amu^½ Å in mass-weighted distance, and give 0.18 eV to phonons, so the emission peaks at 0.78 eV. By the forces that set off that motion, the phonons' mean energy is 28 meV, and so the Huang–Rhys factor is 6.4. That makes the band 0.17 eV wide at half its height in the cold, and 0.24 eV at 300 K. The two states' parabolas cross 0.84 eV up, which is the classical barrier to capture without light. Any error in HSE06's gap passes into these energies. Stiff modes rule the phonons' mean energy, so the Huang–Rhys factor is a lower bound. In our tests in GaN, this method's emission peaks were 0.15 to 0.9 eV too low.", "At a charge of −1 the extra electrons spread widely from each of the search's usual starting structures that settled in PBEsol, whose conduction band lies too low. So four distorted starting structures were relaxed again at a k-point where that band lies 0.35 eV higher. The lowest structure that kept those electrons localised gave no such state back at the usual k-point, with its atoms held. A DX centre isn't ruled out.", "At a charge of −1, where it isn't stable, the last carriers may be the band's own, which only so small a cell holds near the defect. Only the nearest neighbours are listed, so longer bonds may be left out.", "The remaining notes are on the crystal's structure and ground state.", "At its size, the gap in r²SCAN is typically 20 to 40% too narrow, by our tests, and can be under half the real one."], "on_the_method": {"known_error": "Twenty donors' levels were 0.15 eV from measured ones on average, but the seven deeper than 0.1 eV were 0.4 off and the worst 1.4; formation energies were 0.5 eV off for Schottky and Frenkel pairs, nearly all in halides, and a like calculation of neutral oxygen vacancies was 0.8 eV off."}}, "run_times": {"this_property": ["Our DFT code, r²SCAN single point (8 atoms, 48 k-points): 5 s on 4 vCPUs (AMD EPYC 9R45).", "Our DFT code, HSE06 single point with band energies (8 atoms, 5×5×5 k-mesh, bands at 3 k-points): 2.9 min on 16 vCPUs (AMD EPYC).", "Our DFT code, r²SCAN single point with band energies (8 atoms, 135 k-points, bands at 4 k-points): 10 s on 4 vCPUs (Intel Xeon 6975P-C).", "Our DFT code, r²SCAN DFPT Γ-point phonons, permittivity and Born charges with their ground state (8 atoms, 128 k-points, 432-point k-mesh for the density and further k-points of its own for the field's response): 55 s on 16 vCPUs (AMD EPYC).", "pydefect, finite-size charge corrections, 13 runs: 2 to 3 s each on 4 vCPUs, summing to 30 s.", "Its runs, timed or not, include those on the perfect crystal, and any on an element, but not those behind its hull of competing phases."]}}